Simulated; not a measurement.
{"property": "charge levels of a point defect", "host": "θ-Al₂O₃", "formula": "Al2O3", "space_group": "C2/m", "defect": "an interstitial H", "symbol": "H_i", "method": "The defects' values and the gaps are calculated by DFT, and not measured. The main ones are the hybrid HSE06's, with PBE0's and r²SCAN's beside them where those were obtained. The program is the DFT code, a plane-wave PAW code, at 420 eV, with one mean-value k-point in each supercell. In every functional the cell is held at r²SCAN's lattice, and the host's sites and the distances between them are r²SCAN's. At each charge r²SCAN relaxed many starts in the small cell (sites, bonds made or broken, spins and random moves), and the best of those in the main cell. HSE06 then relaxed the best few at the charges that might be stable, with further starts where a carrier might settle on one atom. PBE0, whose gap is wider, relaxed HSE06's lowest states again. Charged cells have Kumagai and Oba's correction (Phys. Rev. B 89, 195205), by our own code, with the static permittivity. Band edges are the perfect crystal's in the same functional, a hybrid's from a coarse mesh plus r²SCAN's change to a fine one, and they aren't shifted to the measured gap. As a check of the size, r²SCAN's lowest structures were relaxed again in the large cell. There is no spin–orbit coupling, dispersion term or vibrational energy. Each run's spin is collinear and fixed. Open shells with no net spin were tried only on dangling bonds in a covalent crystal, or where some moments had turned over by themselves. Holes on separate anions were mostly tried only with parallel spins, so their net spin is undecided.", "known_error": "Against 60 measured levels of pairs, most of them in Si and none a deep one in an oxide, this method's HSE06 missed by 0.09 eV on average and by at most 0.42, so close levels or spins may be in the wrong order, and 14 of the 60 came out metastable or at or beyond a band's edge. Against 18 measured binding energies HSE06 missed by 0.21 eV on average and by at most 0.74, nearly always binding too strongly. Other functionals' values weren't checked against measurements. Levels in wide-gap oxides and nitrides are probably less sure, since they move with the share of exact exchange. The large cell moved about 95% of r²SCAN's levels and bindings by 0.09 eV or less, though it tends to move a layered host's further. Searching 61 defects again, with three times the random moves, found a lower state in HSE06 for 5 of them, by 0.2 to 0.5 eV, and at 7 of 183 stable charges.", "definitions": "Each charge has the lowest sites, shape and spin that were found for it, so a level may join states on unlike sites. Levels are thermodynamic. Stable charges, structures and unlabelled values are HSE06's. A level at or just beyond an edge is of a localised state, and may lie inside the real gap, above all where HSE06's is too narrow. Another functional's values are for the same charges, from its own valence band, and may lie outside its own gap. They're left out where no such state was obtained in it, or its lowest isn't counted. A state isn't counted if a carrier has over 30% of its weight spread on the far half of the atoms, so shallow, hydrogen-like levels are missing, and such a donor or acceptor shows as charged across the gap. Nor is one in which the host breaks down at an extreme charge, by joining its anions with more holes than the parts bring or by further atoms leaving their sites, though most that have a milder charge's shape do count, as do most pairs with v_O at +2. Such states weren't searched in full. A state's energy is its cell's less the perfect cell's, with its electrons exchanged at the valence band's top and no reservoir for its atoms. Its nearest atoms are in Å from its middle. An atom's moment is the spin in its share of the cell, which can be a neighbour's dangling bond's. A small v is a vacancy.", "notes_with_values_in_HSE06_unless_they_name_another_method": [], "band_gap_eV": {"HSE06": 6.57, "PBE0": 7.32, "r2SCAN": 5.55}, "stable_charges_in_HSE06": [1, -1], "charge_transition_levels": [{"transition": "(+1/-1)", "above_valence_band_eV": {"HSE06": 4.34, "PBE0": 4.74, "r2SCAN": 3.46, "r2SCAN_in_the_large_cell": 3.46}, "below_conduction_band_in_HSE06_eV": 2.23}], "levels_of_metastable_charges_between": [{"transition": "(+1/0)", "above_valence_band_eV": {"HSE06": 5.41, "r2SCAN": 4.41}, "below_conduction_band_in_HSE06_eV": 1.15}, {"transition": "(0/-1)", "above_valence_band_eV": {"HSE06": 3.27, "r2SCAN": 2.51}, "below_conduction_band_in_HSE06_eV": 3.3}], "states": [{"method": "HSE06", "charge": 1, "stable_for_fermi_levels_eV": [0.0, 4.34], "net_spin_μB": 0, "structure": "One H lies between the sites, with 1 O at 0.97 Å.", "energy_eV": {"HSE06": -18.399}, "of_which_Kumagai_Oba_correction_eV": 0.211, "nearest_atoms": ["H 0.00 0.00 0.00", "O 0.96 0.02 -0.16", "O -1.38 -1.40 0.88", "O -1.38 1.44 0.89", "Al 1.52 0.02 1.61", "Al -1.86 -1.45 -0.81", "O -0.51 -1.42 -2.00", "Al 1.35 -1.52 -1.49", "Al -1.86 1.49 -0.81", "O -0.51 1.45 -2.00", "Al 1.34 1.55 -1.49"], "next_state_found": {"method": "HSE06", "higher_by_eV": {"HSE06": 0.18}, "net_spin_μB": 0, "structure": "One H lies between the sites, with 1 O at 1.03 Å."}}, {"method": "HSE06", "charge": 0, "stable_for_fermi_levels_eV": null, "net_spin_μB": 1, "structure": "One H lies between the sites, with 1 O at 1.52 Å. Its largest moments, in μB, are 0.53 on H and 0.19 on O.", "energy_eV": {"HSE06": -12.985}, "of_which_Kumagai_Oba_correction_eV": 0}, {"method": "HSE06", "charge": -1, "stable_for_fermi_levels_eV": [4.34, 6.57], "net_spin_μB": 0, "structure": "One H lies between the sites, with 2 Al at 1.62 Å.", "energy_eV": {"HSE06": -9.715}, "of_which_Kumagai_Oba_correction_eV": 0.191, "nearest_atoms": ["H 0.00 0.00 0.00", "Al 0.94 1.29 0.28", "Al 0.94 -1.29 0.28", "O -2.04 0.00 -0.19", "O 0.67 -1.51 -1.48", "O 0.66 1.51 -1.48", "O 2.12 0.00 0.65", "O -0.33 1.50 1.62", "O -0.33 -1.50 1.62"]}, {"method": "HSE06", "charge": -2, "stable_for_fermi_levels_eV": null, "net_spin_μB": 1, "structure": "One H lies between the sites, with 2 Al at 1.63 to 1.64 Å. Its largest moments, in μB, are 0.27 on Al and 0.25 on Al.", "energy_eV": {"HSE06": -2.166}, "of_which_Kumagai_Oba_correction_eV": 0.752}], "search": {"charges_tried": [-3, -2, -1, 0, 1], "r2SCAN_relaxations_in_the_small_cell": 350, "r2SCAN_relaxations_in_the_main_cell": 24, "HSE06_relaxations": 7}, "host_crystal": {"lattice": "relaxed in r²SCAN", "primitive_cell_Å": ["0.0000 2.9092 0.0000", "-1.3529 0.0000 5.4543", "5.9033 -1.4546 -0.0127"], "atoms_Å": ["Al 0.6674 0.0000 1.6106", "Al 3.8830 1.4546 3.8310", "Al 3.7904 0.0000 0.9883", "Al 0.7599 1.4546 4.4533", "O 1.0732 0.0000 3.3170", "O 3.4771 1.4546 2.1246", "O 1.9574 0.0000 0.3608", "O 2.5929 1.4546 5.0808", "O 4.8216 0.0000 4.1177", "O -0.2713 1.4546 1.3239"], "static_permittivity_in_r2SCAN_xx_yy_zz": [8.1, 8.5, 8.4], "supercells": {"small": {"atoms": 100, "nearest_image_Å": 10.2}, "main": {"atoms": 190, "nearest_image_Å": 12.9, "matrix": [[4, -1, 0], [1, -1, -2], [3, 2, 1]], "k_point": [0.188, 0.353, 0.25]}, "large": {"atoms": 380, "nearest_image_Å": 16.2}}}, "run_times": ["search of many r²SCAN relaxations, four at a time, in the small cell, 5 runs (101 atoms): 420 to 1,850 s each on 16 vCPUs (AMD EPYC).", "r²SCAN relaxation, in the main cell, 25 runs: 33 to 189 s each on 8 vCPUs (AMD EPYC).", "HSE06 band edges, in the primitive cell (10 atoms): 11 s on 32 vCPUs (AMD EPYC).", "r²SCAN band edges, in the primitive cell, 2 runs (10 atoms): 6 to 38 s each on 32 vCPUs (AMD EPYC).", "HSE06 relaxation, in the main cell, 8 runs: 5 to 11 s each on one H100.", "r²SCAN relaxation, in the large cell, 3 runs: 4 to 5 s each on one H100.", "PBE0 relaxation, in the main cell, 3 runs: 5 s each on one H100.", "PBE0 band edges, in the primitive cell (10 atoms): 12 s on 32 vCPUs (AMD EPYC)."]}